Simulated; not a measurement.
{"property": "binding of a point defect to a dislocation", "host": "AlAs", "host_structure": "zinc-blende", "dislocation": "30° Shockley partial", "burgers_vector": "1/6⟨112⟩, 2.32 Å long", "line": "⟨110⟩", "glide_plane": "{111}", "core": "Al core", "form": "glide set, with its core atoms paired along the line", "defect": "O in place of As", "series": ["Substitutes for As, and its vacancy, at the 30° Shockley partial (Al core) in AlAs, by defect", "O in place of As at the dislocations of AlAs, by dislocation"], "definition": "The defect's energy in the perfect crystal less that at its best place found at the core, each over the same cell without it, so that a positive value means attraction. The defect is defined by the atoms added and removed, and may take any shape. The main value has the Fermi level at the middle of each method's own gap, and on each side the charge that HSE06 makes stable there, among those found. The cores' own bands keep their filling.", "cell": "A periodic cell of 576 atoms, 16.1 Å long along the line, has two straight dislocations of opposite sign, joined by a ribbon of intrinsic stacking fault. Each lies 19 Å from the nearest other, and the cell was strained to cancel its mean stress, except along the line. The two cores are chemically unlike, and can carry opposite charges, which shifts each one's electrostatic potential. One dislocation takes the defect.", "method": "Plane-wave PAW DFT in our DFT code, at 0 K, with no vibrations or spin–orbit coupling. Every run has a cutoff of 330 eV (the middle of its fade, and below the program's default for many elements), with our DFT code's larger frozen core for As, and Gaussian smearing of 0.01 eV. r²SCAN relaxed the structures, at its own lattice. The values in HSE06 and a dielectric-dependent r²SCAN hybrid (12.1% exact exchange, which is 1/ε∞ in r²SCAN) are single points on those. Each supercell's energy follows our DFT code's search for lower electronic states, magnetic ones included. The reference is a perfect supercell of 576 atoms with the same length along the line. Forces are under 0.02 eV/Å, at the k-point (¼, ¼, ¼). Charged cells have Kumagai and Oba's correction, with r²SCAN's static permittivity (a mean of 10.3), and the two cells are aligned by the potential at the atoms farthest from the cores. A charge counts only where our own test finds its carriers bound to the defect, and not spread through the cell or along a core. A carrier that only a hybrid's own relaxation would trap is missed.", "search": "At the core the learned potential PET-MAD made 68 relaxations, from unlike sites and from random leaps. At each charge of the main search another learned potential relaxed 48 starts. DFT relaxed 32 structures: the lowest of those and some sites picked for their strain or bonding, and at other charges its own lowest and some with a bond opened. The perfect crystal was searched likewise, with 14 in DFT.", "known_errors": "This kind of calculation missed its small check against measurements. In Si, r²SCAN binds neutral O 44% and neutral B 90% more strongly than measured, and neutral Au 53% more weakly, though measurements average over sites. A weaker check of sites, mostly against images of nitride alloys, passed with 9 of 10: in eight cases in GaN, AlN and diamond (four from one experiment) r²SCAN puts the solute on the observed side of the core, as its size alone would, and in GaN it picks the dislocation that gathers more Al, but not the one that gathers more Mg. Binding energies in other hosts, and the charge levels, are unchecked. In 15 repeats, a cell with 1.8 times the atoms changed r²SCAN's binding by 0.025 eV (3%) on average, and by up to 0.08 eV (20%) for a charged dopant in GaAs. In 5, a longer line changed it by 0.016 eV (1%) on average. In 29 random cases, two searches from different seeds, one twice as wide and neither with exchanges of atoms, gave main values within 0.05 eV in 25. For a vacancy and an interstitial in SiC they differed by 0.6 and 0.7 eV (19 and 66%). In 6 cases the energy at some charge differed by over 0.1 eV, so the other charges and the levels are less sure. On 67 bindings in 14 semiconductors, r²SCAN in VASP differed by 0.024 eV (2%) on average, and at most by 0.18 eV (43%), for Cu in InP. That leaves out five in which VASP ended in another spin state, and those in which it gave no value. In 58 tests of r²SCAN, PBEsol and RPBE on small cells, these settings gave forces within 0.5% of those at 600 eV with the default cores.", "doubts": ["A charged defect's binding here includes the electrostatic potential of a charged line, which depends on the distance to the other core, and in a real crystal on its screening."], "charge": {"at_the_core": 1, "in_the_perfect_crystal": 1}, "binding_energy_eV": {"r²SCAN": 1.11, "HSE06": 1.11, "dielectric-dependent r²SCAN hybrid": 1.13}, "agreement": "All find attraction. They span 0.02 eV, or 2% of their mean size.", "by_charge": {"+3": {"r²SCAN at the core": "3 Al at 1.86–1.93 Å, 0.0 μB, but not stable while the clean core is neutral, so the core itself may hold these carriers", "r²SCAN in the perfect crystal": "not calculated"}, "+2": {"r²SCAN at the core": "3 Al at 1.86–1.93 Å, 1.0 μB, but not stable while the clean core is neutral, so the core itself may hold these carriers", "r²SCAN in the perfect crystal": "not calculated"}, "+1": {"r²SCAN at the core": "3 Al at 1.86–1.93 Å, 0.0 μB", "r²SCAN in the perfect crystal": "3 Al at 1.93 Å, 0.0 μB", "binding_eV": {"r²SCAN": 1.11, "HSE06": 1.11}}, "0": {"r²SCAN at the core": "3 Al at 1.82–1.92 Å, 1.0 μB", "r²SCAN in the perfect crystal": "3 Al at 1.90–1.91 Å, 1.0 μB", "binding_eV": {"r²SCAN": 0.98, "HSE06": 0.96}}, "−1": {"r²SCAN at the core": "3 Al at 1.78–1.98 Å, 0.0 μB", "r²SCAN in the perfect crystal": "3 Al at 1.84–1.97 Å, 0.0 μB", "binding_eV": {"r²SCAN": 1.05, "HSE06": 1.03}}, "−3": {"r²SCAN at the core": "changes the other dislocation's bonds, probably by passing carriers to it", "r²SCAN in the perfect crystal": "leaves electrons in a band"}}, "charge_levels": {"about": "Transitions between the charges that count, in eV above the perfect crystal's valence edge, so with no shallow, hydrogen-like ones. HSE06 has only the charges that r²SCAN makes stable, or nearly so, in or near its gap, at the core or in the crystal. The core's are given only within the window in which the clean core stays neutral, as judged by the clean array's bands and by opening a bond to trap two carriers.", "r²SCAN": {"crystal's_gap": 1.81, "in_the_perfect_crystal": {"+1/0": 1.14, "0/−1": 1.29}, "window": [0.69, 1.4], "at_the_core": {"+1/−1": 1.24}, "binding_eV_with_the_Fermi_level_at_the_window's_ends": [1.11, 1.05]}, "HSE06": {"crystal's_gap": 2.09, "in_the_perfect_crystal": {"+1/0": 1.41, "0/−1": 1.45}, "window": [0.86, 1.83], "at_the_core": {"+1/−1": 1.47}, "binding_eV_with_the_Fermi_level_at_the_window's_ends": [1.11, 1.03]}}, "by_place": {"about": "r²SCAN's binding at each unlike place that it relaxed, with the charge +1 there and in the perfect crystal.", "columns": ["x from the core's middle (Å)", "y", "the clean site's volume (% over the crystal's)", "nearest atoms", "binding (eV)"], "rows": [[0.4, 2.8, -1.0, "3 Al at 1.86–1.93 Å", 1.11], [-2.2, 0.2, -0.8, "3 Al at 1.86–1.92 Å", 0.99], [2.4, 0.2, 0.3, "3 Al at 1.86–1.92 Å", 0.96], [0.1, 3.4, -0.2, "3 Al at 1.91–1.95 Å", 0.82], [-0.8, 6.0, -2.2, "3 Al at 1.89–1.92 Å", 0.62], [-0.1, -4.0, 4.3, "3 Al at 1.90–1.95 Å", 0.39], [2.8, 0.0, 8.7, "2 Al at 1.76 Å", 0.18], [-2.0, 0.3, -0.8, "3 Al at 1.77–2.06 Å", 0.04], [9.1, -10.6, 0.0, "3 Al at 1.93 Å", 0.03, "between the dislocations"]]}, "structures_in_r²SCAN": {"about": "Of the main states. Atoms are given in Å from the guest, with z along the line, and at the core y normal to {111}. The crystal's nearest neighbours are 2.46 Å apart. A Löwdin charge depends on its basis, and suits only a comparison of the two places.", "clean_core": {"period_ang": 8.03, "in_8.03_ang_of_line": {"rings_of_3_4_5_or_7_atoms": {"5": 3}, "atoms_without_their_four_usual_neighbours": {"Al bonded to 1 Al and 3 As": 2}}, "shortest_and_longest_bonds_ang": {"Al–As": [2.41, 2.56], "Al–Al": [2.59, 2.59]}, "least_and_greatest_bond_angle_deg": [87, 128]}, "at_the_core": {"ang_from_the_core's_middle": 2.9, "side": "the extra half-plane's (compressed)", "clean_site's_Voronoi_volume_percent_over_the_crystal's": -1.0, "clean_site's_neighbours": {"Al": 4}, "electron's_potential_energy_at_the_clean_site_over_the_far_atoms'_eV": 0.4, "nearest_atoms": "3 Al at 1.86–1.93 Å", "ang_off_its_site": 0.55, "host_atoms_that_moved_over_0.3_bonds": 0, "Lowdin_charge_e": -0.81, "moment_added_to_the_cell_muB": 0.0, "charge_correction_eV": 0.08, "atoms": ["O 0.00 0.00 0.00", "Al -1.11 0.68 -1.33", "Al 1.74 0.70 0.15", "Al -0.24 -1.68 0.91", "Al -1.56 0.92 2.97", "As -0.20 0.05 -3.50", "As 1.61 -3.17 -0.01", "As 3.12 -0.02 -1.77", "As 2.96 -0.03 2.16", "As -3.48 -0.03 -1.27", "As -1.35 3.17 -1.48", "As 1.98 3.17 0.31", "As -2.28 -3.18 0.74", "Al -0.28 -2.01 3.60", "Al 2.96 -2.47 -1.96", "As -1.40 3.27 2.47", "Al 2.96 -2.51 1.97", "Al 2.06 0.84 -3.78"]}, "in_the_perfect_crystal": {"nearest_atoms": "3 Al at 1.93 Å", "ang_off_its_site": 0.58, "host_atoms_that_moved_over_0.3_bonds": 0, "Lowdin_charge_e": -0.8, "moment_added_to_the_cell_muB": 0.0, "charge_correction_eV": 0.08, "atoms": ["O 0.00 0.00 0.00", "Al -1.14 0.81 1.32", "Al -0.19 -1.89 -0.32", "Al 1.72 0.81 -0.32", "As -0.24 0.17 3.51", "As 0.90 -3.04 1.56", "As 3.17 0.17 1.56", "Al -1.71 1.21 -2.97", "As 3.05 0.19 -2.37", "As 0.84 -2.94 -2.37", "As -1.37 3.31 1.44", "As -3.58 0.19 1.44", "As 1.95 3.31 -0.46", "As -2.48 -2.94 -0.46", "Al 3.23 -2.28 1.58", "Al -0.25 -2.28 3.59", "Al 2.07 1.00 3.59"]}}, "run_times": ["r²SCAN relaxation of the host alone in the dipole's cell, with a search for lower electronic states, in our DFT code (576 atoms): 28 s on one H100.", "a search of a defect's sites and shapes, with the learned potential PET-MAD, 2 runs (576 atoms): 167 to 191 s each on 16 vCPUs (Intel Xeon).", "r²SCAN relaxation of the defect in the dipole's cell, with a search for lower electronic states, in our DFT code, 32 runs (576 atoms): 28 to 77 s each on one H100.", "relaxations with a learned potential, and not DFT, 10 runs (576 atoms): 3 to 12 s each on one shared H100.", "r²SCAN relaxation of the host after the guest has left, in the dipole's cell, with a search for lower electronic states, in our DFT code, 3 runs (576 atoms): 31 to 43 s each on one H100.", "HSE06 single point of the defect in the dipole's cell, with a search for lower electronic states, in our DFT code, 5 runs (576 atoms): 52 to 53 s each on one H100.", "HSE06 single point of the host alone in the dipole's cell, with a search for lower electronic states, in our DFT code (576 atoms): 48 s on one H100.", "r²SCAN relaxation of carriers that the clean core traps, in the dipole's cell, with a search for lower electronic states, in our DFT code, 2 runs (576 atoms): 27 to 141 s each on one H100.", "HSE06 single point of carriers that the clean core traps, in the dipole's cell, with a search for lower electronic states, in our DFT code (576 atoms): 49 s on one H100.", "dielectric-dependent r²SCAN hybrid single point of the defect in the dipole's cell, with a search for lower electronic states, in our DFT code (576 atoms): 70 s on one H100.", "dielectric-dependent r²SCAN hybrid single point of the host alone in the dipole's cell, with a search for lower electronic states, in our DFT code (576 atoms): 67 s on one H100.", "r²SCAN relaxation of the host alone in the perfect supercell, with a search for lower electronic states, in our DFT code (576 atoms): 24 s on one H100.", "r²SCAN relaxation of the defect in the perfect supercell, with a search for lower electronic states, in our DFT code, 14 runs (576 atoms): 28 to 65 s each on one H100.", "HSE06 single point of the defect in the perfect supercell, with a search for lower electronic states, in our DFT code, 3 runs (576 atoms): 51 to 53 s each on one H100.", "HSE06 single point of the host alone in the perfect supercell, with a search for lower electronic states, in our DFT code (576 atoms): 50 s on one H100.", "dielectric-dependent r²SCAN hybrid single point of the defect in the perfect supercell, with a search for lower electronic states, in our DFT code (576 atoms): 70 s on one H100.", "dielectric-dependent r²SCAN hybrid single point of the host alone in the perfect supercell, with a search for lower electronic states, in our DFT code (576 atoms): 72 s on one H100."]}